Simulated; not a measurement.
{"series": "Exchange of hydroxide, oxide or water for Cl⁻, and a proton, to give Te(IV) with n × chloride, at a net charge of 0", "what_changes": "the number of ligands, n", "about": "These values are gathered from the members' own records, and the series may have further members that aren't given here. A pair of members is compared in the methods that have both. The methods disagree on it if two put it in opposite orders, each by more than any stated margin, and it's otherwise too close to tell if one is within that margin. Signs are counted likewise. A percentage is null where the mean size is within the margin. Agreement between methods doesn't show that they're right.", "quantities": [{"quantity": "log₁₀ K of exchange, with 12 outer waters", "methods_and_checks": ["Single points in def2-TZVPD and SMD water, with any CCSD(T) in a local approximation (DLPNO) and near its basis limit, on B3LYP-D4's structures and vibrations of the lowest forms that a learned potential proposed, at 25 °C. Any CCSD(T) has ωB97M-V's outer waters. All methods share their arrangements, which scatter by about 6 kJ/mol a solute, so small differences between members may be chance. We found too few measured constants of this sort to check it. As a rough guide, this is the check of our binding constants. Against 553 binding constants that were measured, or follow from measured constants, ωB97M-V's values with 12 outer waters were 2.5 powers of ten off on average (50% of their mean size), with a mean error of +1.8."], "agreement": {"margin": 0.5, "all methods": {"on_each_pair's_order": {"agree": 5, "disagree": 1}}, "PBE0-D3(BJ) against ωB97M-V": {"on_each_pair's_order": {"agree": 5, "disagree": 0, "too_close_to_tell": 1}, "mean_difference": 0.575, "mean_absolute_difference_as_percent_of_the_mean_size": 20.2}, "r²SCAN-D4 against ωB97M-V": {"on_each_pair's_order": {"agree": 5, "disagree": 0, "too_close_to_tell": 1}, "mean_difference": 0.075, "mean_absolute_difference_as_percent_of_the_mean_size": 14.6}, "CCSD(T) against ωB97M-V": {"on_each_pair's_order": {"agree": 2, "disagree": 0, "too_close_to_tell": 1}, "mean_difference": 1.87, "mean_absolute_difference_as_percent_of_the_mean_size": 31.8}}}, {"quantity": "log₁₀ K of exchange, with no outer waters", "methods_and_checks": ["Single points in def2-TZVPD and SMD water, with any CCSD(T) in a local approximation (DLPNO) and near its basis limit, on B3LYP-D4's structures and vibrations of the lowest forms that a learned potential proposed, at 25 °C. Each species' form was chosen by ωB97M-V, allowing for outer waters, and so needn't be its lowest without them, or in another method. We found too few measured constants of this sort to check it. As a rough guide, this is the check of our binding constants. Against 553 binding constants that were measured, or follow from measured constants, ωB97M-V's values with no outer waters were 9.3 powers of ten off on average (185% of their mean size), with a mean error of +9.3."], "agreement": {"margin": 0.5, "all methods": {"on_each_pair's_order": {"agree": 5, "disagree": 1}}, "PBE0-D3(BJ) against ωB97M-V": {"on_each_pair's_order": {"agree": 5, "disagree": 0, "too_close_to_tell": 1}, "mean_difference": 4.53, "mean_absolute_difference_as_percent_of_the_mean_size": 118.3}, "r²SCAN-D4 against ωB97M-V": {"on_each_pair's_order": {"agree": 6, "disagree": 0}, "mean_difference": 3.62, "mean_absolute_difference_as_percent_of_the_mean_size": 94.8}, "LC-ωPBE-D3(BJ) against ωB97M-V": {"on_each_pair's_order": {"agree": 5, "disagree": 0, "too_close_to_tell": 1}, "mean_difference": 2.65, "mean_absolute_difference_as_percent_of_the_mean_size": 69.3}, "CCSD(T) against ωB97M-V": {"on_each_pair's_order": {"agree": 5, "disagree": 1}, "mean_difference": 2.85, "mean_absolute_difference_as_percent_of_the_mean_size": 74.5}}}, {"quantity": "the product's shortest bond from the centre to that ligand, in Å", "methods_and_checks": ["B3LYP-D4 in C-PCM water, with no outer waters. Each species' form was chosen by ωB97M-V, allowing for outer waters, and so needn't be its lowest without them, or in another method."]}]}